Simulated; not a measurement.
{"formula": "Mn3RhPt12", "space_group": "P4/mmm", "property": "relaxed structure and formation energy", "method": {"name": "r²SCAN", "program": "our DFT code", "known_error": "On magnetic metals in our tests, it missed measured formation enthalpies by 0.08 eV per atom and volumes by 2% on average. Its competing phases and elements may have used any of our builds. Put on one zero, their energies agreed within 0.13 meV per atom in nine of ten, but about one magnetic run in fifty ended in another state."}, "notes": ["A learned potential took the relaxation's first steps, and DFT finished it. No distortion of lower symmetry was looked for, except any that an order of spins or orbitals brings, so the crystal may be unstable against one.", "The values with spin–orbit coupling rest on a further run, with no atom moved and the spins started along c. All the others leave it out. In our tests on six compounds, our DFT code and VASP differed by 0.01 eV per atom on average in the coupling's effect on the formation energy.", "The hull is built from a list of measured and predicted phases of these elements, in the same method. Most of those were relaxed by a learned potential and then loosely by DFT, which in a few left the potential's cell as it was.", "In our tests the cohesive energies of 22 transition metals missed by 0.4 eV per atom on average, and a compound carries its elements' errors in proportion.", "The states at the Fermi level are averaged over about 0.1 eV.", "A label such as Mn1 counts that element's sites, in the structure's order.", "The formation energy is relative to antiferromagnetic δ-Mn (lower in r²SCAN than its usual form), fcc Rh and fcc Pt.", "Our list of phases has no other structure of this formula, so none was compared.", "The magnetic orders were compared without spin–orbit coupling, which is strong on Rh, and can change which is lowest.", "r²SCAN can give a metal moments that are too large, or that the real one lacks, and can choose the wrong order."], "caution": "Some of these results are doubtful; see the notes after them.", "structure": {"cell": {"a": 3.907, "c": 15.692}, "sites": [["Mn", "1a", 0, 0, 0], ["Mn", "2g", 0, 0, 0.249], ["Rh", "1b", 0, 0, 0.5], ["Pt", "1c", 0.5, 0.5, 0], ["Pt", "1d", 0.5, 0.5, 0.5], ["Pt", "2h", 0.5, 0.5, 0.2497], ["Pt", "4i", 0, 0.5, 0.1249], ["Pt", "4i", 0, 0.5, 0.3744]], "relaxed_in": "r²SCAN", "before_relaxation": {"source": "a calculated one from the Alexandria database", "space_group": "P4/mmm", "cell": {"a": 3.929, "c": 15.771}, "sites": [["Mn", "1a", 0, 0, 0], ["Mn", "2g", 0, 0, 0.2495], ["Rh", "1b", 0, 0, 0.5], ["Pt", "1c", 0.5, 0.5, 0], ["Pt", "1d", 0.5, 0.5, 0.5], ["Pt", "2h", 0.5, 0.5, 0.2486], ["Pt", "4i", 0, 0.5, 0.1248], ["Pt", "4i", 0, 0.5, 0.3733]]}}, "values": {"formation_energy_eV_per_atom": -0.387, "energy_above_hull_meV_per_atom": 10, "cohesive_energy_eV_per_atom": 5.59, "band_gap_eV": 0.0, "states_at_fermi_level_per_eV_per_atom": 0.84, "unenhanced_sommerfeld_coefficient_mJ_per_K2_per_mol_of_atoms": 1.99, "density_g_per_cm3": 18.08, "volume_Å3_per_atom": 14.97, "magnetic_order": "ferrimagnetic", "kind_of_order_is_decided_in_this_method": false, "net_moment_μB_per_formula_unit": 1.9, "formation_energy_with_spin_orbit_eV_per_atom": -0.371, "band_gap_with_spin_orbit_eV": 0.0, "states_at_fermi_level_with_spin_orbit_per_eV_per_atom": 0.88, "dimensions_of_bonding": 3, "is_polar": false, "nearest_neighbours_Å": {"Mn–Pt": 2.76, "Pt–Pt": 2.76, "Rh–Pt": 2.76}, "neighbours": {"Mn1 and Mn2": "12 Pt at 2.76 to 2.77 Å [cuboctahedron]", "Rh": "12 Pt (4 at 2.76 and 8 at 2.77 Å) [cuboctahedron]", "Pt1, Pt3 and Pt4": "4 Mn at 2.76 to 2.77 Å and 8 Pt at 2.76 to 2.77 Å [cuboctahedron]", "Pt2": "4 Rh at 2.76 Å and 8 Pt at 2.77 Å [cuboctahedron]", "Pt5": "8 Pt (4 at 2.76 and 4 at 2.77 Å), 2 Mn at 2.77 Å and 2 Rh at 2.77 Å [cuboctahedron]"}, "shortest_distances_of_other_pairs_Å": {"Mn–Mn": 3.91, "Rh–Rh": 3.91, "Mn–Rh": 3.94}, "lowest_mixture_of_other_formulas": [{"formula": "MnPt3", "space_group": "Pm-3m", "share_of_atoms": 0.5, "formation_energy_eV_per_atom": -0.515, "structure_is_from": "the Materials Project"}, {"formula": "MnRhPt6", "space_group": "Fm-3m", "share_of_atoms": 0.5, "formation_energy_eV_per_atom": -0.28, "structure_is_by_analogy": true}], "energy_above_that_mixture_meV_per_atom": 10}, "notes_on_the_results": {"notes": ["The magnetic order is undecided, since the lowest states are too close to rank with confidence.", "In its magnetic order, a distortion shifts atoms by up to 0.02 Å, which is averaged out in the structure that is given."]}, "run_times": {"relaxation_and_ground_state": ["The learned potential PET-OMat, first guess at the structure, which DFT may not use (16 atoms): 10 s on 4 vCPUs (AMD EPYC).", "Our DFT code, r²SCAN single point, 6 runs (16 atoms, spin-polarised): from 12 s (32 k-points) to 47 s (196 k-points, light settings) on 4 vCPUs (AMD EPYC), summing to 2.3 min.", "Our DFT code, r²SCAN single point, 16 runs (spin-polarised): from 23 s (16 atoms, 256 k-points, light settings) to 2.5 min (32 atoms, 576 k-points) on 16 vCPUs (Intel Xeon), summing to 16 min.", "Our DFT code, r²SCAN relaxation, 5 runs (spin-polarised): from 20 s (16 atoms, 196 k-points, 5 steps) to 3.0 min (16 atoms, 1,152 k-points, 4 steps) on 16 vCPUs (Intel Xeon), summing to 6.5 min.", "Our DFT code, r²SCAN single point with band energies (32 atoms, 576 k-points, bands at 77 k-points, spin-polarised): 3.4 min on 16 vCPUs (Intel Xeon).", "Our DFT code, r²SCAN single point with density of states (32 atoms, 64 k-points, 512-point k-mesh for the density of states, spin-polarised): 55 s on 16 vCPUs (AMD EPYC).", "Our DFT code, r²SCAN+SOC single point with density of states (32 atoms, 64 k-points, 512-point k-mesh for the density of states): 5.0 min on 16 vCPUs (Intel Xeon).", "Together these used 8.8 vCPU-hours."]}}